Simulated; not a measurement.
{"formula": "Na2B2S5", "space_group": "Pnma", "property": "phonon spectrum", "method": {"name": "harmonic phonons by finite displacements in r²SCAN", "program": "The DFT code for the forces and phonopy 4.13 for the interpolation, with our own scripts for the force constants and sums", "known_error": "In our tests of r²SCAN on insulators without moments, the highest optical frequency at Γ, without any longitudinal shift, was typically 1.3% from the measured one (91 crystals) and the entropy at 298 K 1.2% (62), with nine in ten within about 6 and 4%, but one soft polar mode was 30% too low."}, "notes": ["The force constants are from frozen waves at 8 distinct wavevectors, on a superlattice that is at least 14 Å across.", "The LO–TO splitting is from Born charges and ε∞ found by perturbation theory with r²SCAN.", "The sums over the modes are given whether or not the crystal survives to each temperature, and leave out anharmonicity and thermal expansion.", "An instability between the calculated wavevectors could be missed, as could a weak one to a uniform strain.", "The Debye temperature is that of a Debye spectrum with the same mean frequency, and can lie far from the usual one, which rests on the sound waves.", "The dispersion's lines are in the reciprocal axes of the conventional cell, and run from Γ up to the wave that doubles the primitive cell. A point with * is interpolated, which is least sure for the lowest branches, and can make a real mode imaginary. At ζ = 0 the longitudinal modes have their shift for that direction. Only the lowest and the highest modes are listed, and … stands for the rest.", "Wavevectors q are in the reciprocal axes of the conventional cell.", "The remaining notes are on the crystal's structure and ground state.", "The gap in r²SCAN is typically 20 to 30% too narrow, by our tests."], "values": {"has_imaginary_modes": false, "highest_frequency_cm-1": 982, "optical_frequencies_at_gamma_cm-1": [35, 42, 45, 48, 53, 59, 60, 61, 61, 63, 70, 75, 77, 80, 80, 84, 87, 88, 89, 89, 90, 90, 95, 96, 99, 101, 106, 106, 106, 112, 113, 114, 115, 120, 122, 123, 125, 129, 129, 137, 138, 140, 152, 155, 161, 162, 164, 167, 169, 170, 178, 183, 187, 201, 203, 208, 210, 248, 248, 248, 250, 299, 300, 301, 303, 316, 317, 318, 320, 395, 397, 399, 399, 403, 406, 408, 410, 434, 435, 436, 437, 468, 468, 470, 470, 491, 493, 493, 494, 812, 812, 815, 815, 894, 899, 903, 904, 915, 925, 930, 940, 957, 958, 967, 982], "frequencies_at_zone_boundary_cm-1": {"q = (1/2, 0, 0)": [17, 17, 36, 36, 50, 50, 53, 53, 56, 56, 57, 57, 70, 70, 73, 73, 79, 79, 81, 81, 88, 88, 93, 93, 96, 96, 98, 98, 102, 102, 106, 106, 111, 111, 112, 112, 120, 120, 125, 125, 133, 133, 139, 139, 154, 154, 154, 154, 161, 161, 169, 169, 181, 181, 181, 181, 201, 201, 215, 215, 248, 248, 250, 250, 299, 299, 302, 302, 317, 317, 319, 319, 396, 396, 399, 399, 406, 406, 408, 408, 435, 435, 436, 436, 469, 469, 470, 470, 492, 492, 493, 493, 812, 812, 816, 816, 896, 896, 903, 903, 930, 930, 933, 933, 960, 960, 976, 976], "q = (0, 0, 1/2)": [28, 28, 33, 33, 44, 44, 60, 60, 63, 63, 66, 66, 70, 70, 75, 75, 78, 78, 82, 82, 84, 84, 89, 89, 92, 92, 93, 93, 109, 109, 112, 112, 112, 112, 119, 119, 122, 122, 125, 125, 132, 132, 137, 137, 151, 151, 154, 154, 158, 158, 166, 166, 173, 173, 181, 181, 207, 207, 213, 213, 244, 244, 248, 248, 300, 300, 302, 302, 315, 315, 318, 318, 397, 397, 398, 398, 404, 404, 409, 409, 434, 434, 436, 436, 468, 468, 470, 470, 493, 493, 495, 495, 812, 812, 816, 816, 895, 895, 907, 907, 925, 925, 938, 938, 965, 965, 978, 978], "q = (0, 1/2, 0)": [28, 28, 29, 29, 57, 57, 58, 58, 69, 69, 70, 70, 72, 72, 73, 73, 79, 79, 84, 84, 85, 85, 89, 89, 90, 90, 98, 98, 102, 102, 106, 106, 113, 113, 114, 114, 125, 125, 134, 134, 137, 137, 141, 141, 146, 146, 148, 148, 153, 153, 158, 158, 179, 179, 196, 196, 204, 204, 207, 207, 247, 247, 249, 249, 300, 300, 301, 301, 316, 316, 319, 319, 398, 398, 399, 399, 406, 406, 410, 410, 434, 434, 437, 437, 468, 468, 470, 470, 492, 492, 493, 493, 813, 813, 814, 814, 899, 899, 902, 902, 921, 921, 930, 930, 960, 960, 968, 968], "q = (1/2, 0, 1/2)": [31, 31, 36, 36, 39, 39, 49, 49, 68, 68, 69, 69, 73, 73, 75, 75, 78, 78, 80, 80, 89, 89, 90, 90, 92, 92, 94, 94, 107, 107, 112, 112, 116, 116, 118, 118, 119, 119, 129, 129, 129, 129, 140, 140, 144, 144, 154, 154, 157, 157, 166, 166, 173, 173, 181, 181, 211, 211, 212, 212, 246, 246, 248, 248, 300, 300, 302, 302, 315, 315, 317, 317, 397, 397, 398, 398, 405, 405, 408, 408, 435, 435, 435, 435, 468, 468, 469, 469, 493, 493, 494, 494, 812, 812, 816, 816, 896, 896, 904, 904, 924, 924, 942, 942, 966, 966, 977, 977], "q = (0, 1/2, 1/2)": [32, 32, 54, 54, 55, 55, 64, 64, 64, 64, 70, 70, 71, 71, 74, 74, 77, 77, 79, 79, 87, 87, 90, 90, 94, 94, 94, 94, 107, 107, 108, 108, 112, 112, 114, 114, 132, 132, 134, 134, 141, 141, 141, 141, 146, 146, 146, 146, 147, 147, 149, 149, 181, 181, 183, 183, 206, 206, 212, 212, 244, 244, 248, 248, 300, 300, 302, 302, 315, 315, 317, 317, 398, 398, 399, 399, 406, 406, 410, 410, 434, 434, 436, 436, 468, 468, 470, 470, 493, 493, 494, 494, 813, 813, 814, 814, 900, 900, 903, 903, 926, 926, 934, 934, 961, 961, 969, 969], "q = (1/2, 1/2, 1/2)": [40, 40, 40, 40, 61, 61, 61, 61, 71, 71, 71, 71, 72, 72, 72, 72, 75, 75, 75, 75, 92, 92, 92, 92, 95, 95, 95, 95, 107, 107, 107, 107, 109, 109, 109, 109, 134, 134, 134, 134, 141, 141, 141, 141, 145, 145, 145, 145, 152, 152, 152, 152, 180, 180, 180, 180, 209, 209, 209, 209, 246, 246, 246, 246, 301, 301, 301, 301, 316, 316, 316, 316, 398, 398, 398, 398, 408, 408, 408, 408, 435, 435, 435, 435, 469, 469, 469, 469, 493, 493, 493, 493, 814, 814, 814, 814, 900, 900, 900, 900, 931, 931, 931, 931, 965, 965, 965, 965], "q = (1/2, 1/2, 0)": [42, 42, 42, 42, 53, 53, 53, 53, 68, 68, 68, 68, 73, 73, 73, 73, 78, 78, 78, 78, 89, 89, 89, 89, 94, 94, 94, 94, 103, 103, 103, 103, 112, 112, 112, 112, 131, 131, 131, 131, 139, 139, 139, 139, 144, 144, 144, 144, 159, 159, 159, 159, 185, 185, 185, 185, 205, 205, 205, 205, 248, 248, 248, 248, 300, 300, 300, 300, 318, 318, 318, 318, 398, 398, 398, 398, 408, 408, 408, 408, 436, 436, 436, 436, 469, 469, 469, 469, 493, 493, 493, 493, 813, 813, 813, 813, 901, 901, 901, 901, 926, 926, 926, 926, 964, 964, 964, 964]}, "dispersion_cm-1": {"(ζ, 0, 0)": {"ζ = 0": [0, 0, 0, 35, 42, 45, 48, 53, 59, 60, 61, 61, 63, 70, 75, 77, 80, 80, "…", 940, 957, 964, 967, 982], "ζ = 1/4*": [8, 19, 27, 27, 48, 49, 50, 54, 54, 57, 60, 65, 65, 66, 74, "…", 938, 958, 962, 971, 980], "ζ = 1/2": [17, 17, 36, 36, 50, 50, 53, 53, 56, 56, 57, 57, 70, 70, 73, 73, 79, 79, 81, 81, 88, 88, 93, 93, 96, 96, 98, 98, 102, 102, "…", 903, 903, 929, 929, 933, 933, 960, 960, 976, 976]}, "(0, ζ, 0)": {"ζ = 0": [0, 0, 0, 35, 42, 45, 48, 53, 60, 61, 61, 62, 63, 70, 75, 77, 80, 80, "…", 940, 957, 958, 967, 982], "ζ = 1/4*": [14, 15, 35, 38, 46, 47, 52, 59, 60, 61, 65, 66, 68, 69, 74, "…", 936, 958, 960, 965, 978], "ζ = 1/2": [28, 28, 29, 29, 57, 57, 58, 58, 69, 69, 69, 69, 72, 72, 73, 73, 79, 79, 84, 84, 85, 85, 89, 89, 90, 90, 98, 98, 102, 102, "…", 902, 902, 921, 921, 930, 930, 960, 960, 968, 968]}, "(0, 0, ζ)": {"ζ = 0": [0, 0, 0, 35, 42, 45, 48, 53, 59, 60, 61, 61, 63, 70, 75, 77, 80, 80, "…", 953, 958, 963, 967, 982], "ζ = 1/4*": [13, 28, 36, 37, 45, 45, 47, 57, 58, 58, 61, 65, 66, 72, 75, "…", 945, 962, 964, 973, 981], "ζ = 1/2": [28, 28, 33, 33, 44, 44, 60, 60, 63, 63, 66, 66, 70, 70, 75, 75, 78, 78, 82, 82, 84, 84, 89, 89, 92, 92, 93, 93, 109, 109, "…", 907, 907, 925, 925, 938, 938, 965, 965, 978, 978]}}, "density_of_states": {"bin_width_cm-1": 50, "percent_of_modes": [5, 21, 17, 9, 7, 1, 6, 4, 7, 7, 0, 0, 0, 0, 0, 0, 4, 2, 6, 4]}, "mean_frequency_cm-1": 309, "mean_frequency_by_element_cm-1": {"Na": 119, "B": 649, "S": 249}, "debye_temperature_of_the_mean_frequency_K": 593, "widest_gap_cm-1": 317, "branch_groups": [{"branches": 60, "range_cm-1": [0, 219], "kinetic_energy_percent": {"S": 57, "Na": 40}}, {"branches": 4, "range_cm-1": [244, 251], "kinetic_energy_percent": {"S": 89}}, {"branches": 4, "range_cm-1": [299, 303], "kinetic_energy_percent": {"S": 87, "B": 13}}, {"branches": 4, "range_cm-1": [315, 322], "kinetic_energy_percent": {"S": 92}}, {"branches": 8, "range_cm-1": [395, 410], "kinetic_energy_percent": {"B": 89, "S": 11}}, {"branches": 4, "range_cm-1": [434, 437], "kinetic_energy_percent": {"S": 100}}, {"branches": 4, "range_cm-1": [468, 470], "kinetic_energy_percent": {"S": 100}}, {"branches": 4, "range_cm-1": [491, 495], "kinetic_energy_percent": {"S": 100}}, {"branches": 4, "range_cm-1": [812, 817], "kinetic_energy_percent": {"B": 81, "S": 19}}, {"branches": 12, "range_cm-1": [894, 982], "kinetic_energy_percent": {"B": 85, "S": 15}}], "zero_point_energy_meV_per_atom": 57.5, "vibrational_free_energy_meV_per_atom": {"50 K": 57, "100 K": 53, "200 K": 36, "298 K": 11, "600 K": -104, "1000 K": -312}, "vibrational_entropy_J_per_K_mol_atoms": {"50 K": 4.1, "100 K": 10.7, "200 K": 20.9, "298 K": 28.4, "600 K": 43.6, "1000 K": 55.8}, "isochoric_heat_capacity_J_per_K_mol_atoms": {"50 K": 6.8, "100 K": 12.2, "200 K": 17.4, "298 K": 20.0, "600 K": 23.2, "1000 K": 24.2}, "isochoric_specific_heat_at_298_K_J_per_g_K": 0.789, "mean_on_site_force_constant_N_per_m": {"Na": 22, "B": 327, "S": 194}, "rms_displacement_along_one_axis_at_298_K_Å": {"Na": 0.213, "B": 0.152, "S": 0.167}, "rms_displacement_along_one_axis_at_0_K_Å": {"Na": 0.087, "B": 0.068, "S": 0.065}, "rms_displacement_by_axis_at_298_K_Å": {"Na": {"a": 0.206, "b": 0.181, "c": 0.247}, "B": {"a": 0.144, "b": 0.164, "c": 0.148}, "S": {"a": 0.148, "b": 0.198, "c": 0.151}}}, "structure": {"cell": {"a": 12.518, "b": 7.447, "c": 8.314}, "sites": [["Na", "8d", 0.1661, 0.004, 0.0016], ["B", "4c", 0.0147, 0.25, 0.2913], ["B", "4c", 0.1227, 0.25, 0.5941], ["S", "4c", 0.1492, 0.25, 0.3775], ["S", "4c", 0.2283, 0.25, 0.7361], ["S", "4c", 0.4049, 0.25, 0.0657], ["S", "4c", 0.4845, 0.25, 0.8449], ["S", "4c", 0.4935, 0.25, 0.4193]], "relaxed_in": "r²SCAN", "starting_structure": "a measured one from the Crystallography Open Database"}, "ground_state": {"method": "r²SCAN", "program": "dft", "energy_above_hull_meV_per_atom": 0, "magnetic_order": "none"}, "notes_on_the_results": {"notes": ["The optical frequencies at Γ are without the shift of the longitudinal modes, which takes none above the highest.", "The zone's boundary is listed only where a wave doubles the cell. The softest mode there has 69% of its kinetic energy on S and 23% on Na, and moves the atoms mostly along b."]}, "run_times": {"this_property": ["r²SCAN single point, 144 runs: from 13 s (36 atoms, 32 k-points) to 51 s (72 atoms, 16 k-points) on 16 vCPUs (AMD EPYC), summing to 68 min.", "r²SCAN DFPT permittivity and Born charges with their ground state (36 atoms, 24 k-points, further k-points of its own for the field's response): 46 s on 16 vCPUs (AMD EPYC).", "phonopy, phonon spectrum and thermal properties from given force constants (36 atoms): 7 s on 4 vCPUs (AMD EPYC).", "phonopy, phonon density of states from given force constants (36 atoms): 3 s on 4 vCPUs (AMD EPYC).", "phonopy, phonon dispersion from given force constants (36 atoms): 2 s on 4 vCPUs (AMD EPYC).", "Together these used 18 vCPU-hours."]}}